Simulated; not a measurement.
{"formula": "Ba3SnTa2O9", "space_group": "P-3m1", "property": "band gap", "method": {"name": "HSE06, without phonons or spin–orbit coupling, but for the values that name the coupling", "program": "dft", "known_error": "In our tests on 25 oxides of early transition metals to which it gave 2 to 4 eV, HSE06 missed the measured gap, mostly an edge of absorption, by 0.4 eV on average, and was usually too wide."}, "notes": ["The change that spin–orbit coupling makes to the gap is from HSE06 made self-consistent with it."], "values": {"band_gap_eV": 2.61, "gap_type": "direct", "valence_top_at": "A", "conduction_bottom_at": "A", "least_direct_gap_eV": 2.61, "band_gap_with_spin_orbit_eV": 2.5, "gap_type_with_spin_orbit": "indirect, but nearly direct", "least_direct_gap_with_spin_orbit_eV": 2.53}, "structure": {"cell": {"a": 5.918, "c": 7.633}, "sites": [["Ba", "1a", 0, 0, 0], ["Ba", "2d", "1/3", "2/3", 0.3136], ["Sn", "1b", 0, 0, 0.5], ["Ta", "2d", "1/3", "2/3", 0.8376], ["O", "3e", 0.5, 0, 0], ["O", "6i", 0.1759, 0.8241, 0.704]], "relaxed_in": "r²SCAN", "starting_structure": "a calculated one from the Alexandria database"}, "ground_state": {"method": "r²SCAN", "program": "dft", "energy_above_hull_meV_per_atom": 119, "band_gap_eV": 1.87, "band_gap_with_spin_orbit_eV": 1.78, "magnetic_order": "none"}, "notes_on_the_results": {"notes": ["The conduction bands are as low at Γ, to within 0.01 eV."]}, "run_times": {"this_property": ["HSE06 single point with band energies (15 atoms, 48 k-points, bands at 3 k-points): 26 s on 16 vCPUs (AMD EPYC).", "HSE06 single point (15 atoms, 18 k-points): 9 s on 16 vCPUs (AMD EPYC).", "HSE06+SOC single point (15 atoms, 18 k-points): 51 s on 16 vCPUs (AMD EPYC).", "Together these used 23 vCPU-minutes."]}}